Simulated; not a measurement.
{"material": "amorphous Ba₂Ga₂O₅ on 4H-SiC", "family": "amorphous insulators on GaN and silicon carbide", "design": {"channel": "4H-SiC", "host": "Ba", "guest": "Ga", "share": 0.5, "nitrogen": 0}, "what": "band alignment of amorphous Ba₂Ga₂O₅ on 4H-SiC(0001)", "method": "The line-up is the mean of 10 stacks in r²SCAN, and the insulator's edges are the median of 6 vibrating cells in dielectric-dependent PBE0. All were quenched with the learned potential PET-MAD. The channel's edges are HSE06's, with spin–orbit coupling. The code is our DFT code, but for the channel's lattice and spin–orbit shift and the permittivity, which are VASP's. The interfaces are abrupt, with no interlayer. A stack has a gap if r²SCAN gives it over 0.3 eV at its one k-point. The others are averaged in, and the barriers are unsound if they are the majority. The optical permittivity is from r²SCAN in VASP.", "check_against_measurements": {"summary": "Barriers for holes were compared with 18 photoemission values from three groups, mostly of simple oxides on GaN. A change of insulator within one group's values was 0.63 eV off, against 1.03 eV for predicting no change, but among the metal oxides alone it was hardly better than predicting no change. Barriers for electrons failed the same check (1.6 eV off, no better than no change), and oxynitrides, the interface's own dipole and the other properties are unchecked.", "properties": {"barrier for holes": {"bar": "missed, with an error in a change of 0.63 eV, where 0.5 was allowed and predicting no change gives 1.03", "least_change_taken_as_resolved": "0.65 eV"}}, "failed": {"barrier for electrons": "an error in a change of 1.63 eV, against a bar of 0.50 and 1.60 for predicting no change"}}, "known_limit": "Against 12 measured cases on GaN and SiC, ten of this method's conduction edges were within about 0.8 eV, as often high as low. MgO's was about 3 eV too low, and that of an oxide of Al and Ti 1.5 eV too high. So a change in the barrier for electrons between insulators was no better than predicting none.", "caveats": ["By our own rule, a cell is partly crystallised if its cations' strongest Bragg peak is over half a perfect crystal's. Glassy ones have 0.15 to 0.4 of it, and some lie between.", "The hybrid's gaps of these glasses can miss those of real films by about 2 eV either way. Silica's is 9.9 eV against a measured 8.9 (Afanas'ev and Stesmans, 2000), and MgO's barriers on GaN are 2.3 eV for holes and 0.1 for electrons, against a measured 1.2 and 2.8 (Supardan and colleagues, 2019)."], "percent_of_stacks_with_a_gap": 90.0, "channel_gap_ev": 3.137, "values": {"electron_barrier_ev": 0.011, "hole_barrier_ev": 1.97, "insulator_gap_ev": 5.118, "density_g_cm3": 5.023, "optical_permittivity": 3.243}, "standard_errors_of_sampling": {"electron_barrier_ev": 0.152, "hole_barrier_ev": 0.182, "insulator_gap_ev": 0.119, "density_g_cm3": 0.035, "optical_permittivity": 0.015}, "partly_crystallised_but_counted_with_the_rest": {"stacks": "0 of 10", "cells_of_the_glass": "0 of 6"}, "definitions": "The barrier for holes is the channel's valence edge less the insulator's, and that for electrons is the insulator's conduction edge less the channel's. By our own rule, the glass's valence edge passes over one filled level for every 20 anions, which in oxides usually puts it 0.2 to 0.7 eV under the highest, and with nitrogen can put it further. Its conduction edge passes over up to as many empty levels that are spread over fewer than ten atoms.", "run_times": ["r²SCAN and HSE06 on the channel's crystal in our DFT code (8 atoms): 8 s on 16 vCPUs (Intel Xeon).", "melt, quench and vibrations of the glass with PET-MAD, 6 runs (108 atoms): 1,733 to 1,853 s each on 4 vCPUs (AMD EPYC).", "r²SCAN relaxation of the glass in our DFT code, 6 runs (108 atoms): 305 to 753 s each on 16 vCPUs (AMD EPYC, Intel Xeon).", "levels of the glass in our DFT code, once with HSE06 and twice with dielectric-dependent PBE0, 6 runs (108 atoms): 420 to 962 s each on 16 vCPUs (AMD EPYC, Intel Xeon).", "melt and quench of the insulator on the channel with PET-MAD, 10 runs (279 atoms): 776 to 3,261 s each on 16 vCPUs (AMD EPYC, Intel Xeon).", "r²SCAN relaxation of the stack in our DFT code, 10 runs (375 atoms): 189 to 953 s each on 16 vCPUs (AMD EPYC, Intel Xeon)."]}